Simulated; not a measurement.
{"material": "amorphous Sc₀.₉Al₀.₁O₁.₅ on 4H-SiC", "family": "amorphous insulators on GaN and silicon carbide", "design": {"channel": "4H-SiC", "host": "Sc", "guest": "Al", "share": 0.1, "nitrogen": 0}, "what": "one periodic stack of amorphous Sc₀.₉Al₀.₁O₁.₅ and 4H-SiC(0001), with two interfaces", "formula": "Al4Sc36C120H24O72Si120", "method": "Quenched from the melt with the learned potential PET-MAD, and partly relaxed in r²SCAN with the channel's inner planes held. The barriers use this stack's line-up, HSE06 edges for the channel, and dielectric-dependent PBE0 edges for the vibrating glass. The channel is two mirrored halves, whose backs are capped with hydrogen and face each other across a gap.", "check_against_measurements": {"summary": "Barriers for holes were compared with 18 photoemission values from three groups, mostly of simple oxides on GaN. A change of insulator within one group's values was 0.63 eV off, against 1.03 eV for predicting no change, but among the metal oxides alone it was hardly better than predicting no change. Barriers for electrons failed the same check (1.6 eV off, no better than no change), and oxynitrides, the interface's own dipole and the other properties are unchecked.", "properties": {"barrier for holes": {"bar": "missed, with an error in a change of 0.63 eV, where 0.5 was allowed and predicting no change gives 1.03", "least_change_taken_as_resolved": "0.65 eV"}}, "failed": {"barrier for electrons": "an error in a change of 1.63 eV, against a bar of 0.50 and 1.60 for predicting no change"}}, "known_limit": "Against 12 measured cases on GaN and SiC, ten of this method's conduction edges were within about 0.8 eV, as often high as low. MgO's was about 3 eV too low, and that of an oxide of Al and Ti 1.5 eV too high. So a change in the barrier for electrons between insulators was no better than predicting none.", "caveats": ["By our own rule, a cell is partly crystallised if its cations' strongest Bragg peak is over half a perfect crystal's. Glassy ones have 0.15 to 0.4 of it, and some lie between.", "The hybrid's gaps of these glasses can miss those of real films by about 2 eV either way. Silica's is 9.9 eV against a measured 8.9 (Afanas'ev and Stesmans, 2000), and MgO's barriers on GaN are 2.3 eV for holes and 0.1 for electrons, against a measured 1.2 and 2.8 (Supardan and colleagues, 2019)."], "quench_ps": 13.8, "partly_crystallised": false, "strongest_bragg_peak_of_the_cations": 0.303, "barriers_ev": {"electrons": 0.56, "holes": 2.263}, "r2scan_gap_at_one_k_point_ev": 2.635, "largest_force_left_ev_angstrom": 0.125, "structure_from_learned_potential": {"lattice_angstrom": [[9.228, 5.328, 0.0], [-9.228, 5.328, 0.0], [0.0, 0.0, 43.641]], "sites_fractional": [["Si", 0.9981, 0.4984, 0.6266], ["Si", 0.1675, 0.833, 0.628], ["Si", 0.0003, 0.9981, 0.6291], ["Si", 0.1655, 0.3341, 0.6273], ["Si", 0.3357, 0.6678, 0.6283], ["Si", 0.3343, 0.1671, 0.6287], ["Si", 0.4976, 0.497, 0.6286], ["Si", 0.6699, 0.8349, 0.6295], ["Si", 0.4992, 0.0025, 0.6296], ["Si", 0.6656, 0.3329, 0.6268], ["Si", 0.8348, 0.6652, 0.6287], ["Si", 0.834, 0.1662, 0.6288], ["C", 0.1679, 0.666, 0.6138], ["C", 0.3335, 0.0005, 0.6139], ["C", 0.1664, 0.1659, 0.6146], ["C", 0.3336, 0.5007, 0.6135], ["C", 0.5024, 0.8358, 0.6151], ["C", 0.4991, 0.3327, 0.6134], ["C", 0.6668, 0.6661, 0.615], ["C", 0.8347, 0.9995, 0.6142], ["C", 0.6667, 0.1659, 0.6142], ["C", 0.8325, 0.4996, 0.613], ["C", 0.0002, 0.8326, 0.614], ["C", 0.9988, 0.3323, 0.6132], ["Si", 0.1671, 0.6666, 0.5703], ["Si", 0.3335, 0.0003, 0.5706], ["Si", 0.1665, 0.1662, 0.5707], ["Si", 0.3334, 0.5003, 0.5703], ["Si", 0.5006, 0.834, 0.5709], ["Si", 0.4995, 0.3332, 0.5702], ["Si", 0.6667, 0.6667, 0.571], ["Si", 0.8335, 0.9996, 0.5707], ["Si", 0.6665, 0.1661, 0.5706], ["Si", 0.833, 0.5001, 0.57], ["Si", 0.9999, 0.8334, 0.5706], ["Si", 0.9995, 0.3329, 0.5701], ["C", 0.1667, 0.5, 0.556], ["C", 0.3333, 0.8333, 0.556], ["C", 0.1667, 1.0, 0.556], ["C", 0.3333, 0.3333, 0.556], ["C", 0.5, 0.6667, 0.556], ["C", 0.5, 0.1667, 0.556], ["C", 0.6667, 0.5, 0.556], ["C", 0.8333, 0.8333, 0.556], ["C", 0.6667, 1.0, 0.556], ["C", 0.8333, 0.3333, 0.556], ["C", 0.0, 0.6667, 0.556], ["C", 0.0, 0.1667, 0.556], ["Si", 0.1667, 0.5, 0.5126], ["Si", 0.3333, 0.8333, 0.5126], ["Si", 0.1667, 1.0, 0.5126], ["Si", 0.3333, 0.3333, 0.5126], ["Si", 0.5, 0.6667, 0.5126], ["Si", 0.5, 0.1667, 0.5126], ["Si", 0.6667, 0.5, 0.5126], ["Si", 0.8333, 0.8333, 0.5126], ["Si", 0.6667, 1.0, 0.5126], ["Si", 0.8333, 0.3333, 0.5126], ["Si", 0.0, 0.6667, 0.5126], ["Si", 0.0, 0.1667, 0.5126], ["C", 0.1667, 0.6667, 0.4981], ["C", 0.3333, 0.0, 0.4981], ["C", 0.1667, 0.1667, 0.4981], ["C", 0.3333, 0.5, 0.4981], ["C", 0.5, 0.8333, 0.4981], ["C", 0.5, 0.3333, 0.4981], ["C", 0.6667, 0.6667, 0.4981], ["C", 0.8333, 0.0, 0.4981], ["C", 0.6667, 0.1667, 0.4981], ["C", 0.8333, 0.5, 0.4981], ["C", 0.0, 0.8333, 0.4981], ["C", 0.0, 0.3333, 0.4981], ["Si", 0.1667, 0.6667, 0.4548], ["Si", 0.3333, 0.0, 0.4548], ["Si", 0.1667, 0.1667, 0.4548], ["Si", 0.3333, 0.5, 0.4548], ["Si", 0.5, 0.8333, 0.4548], ["Si", 0.5, 0.3333, 0.4548], ["Si", 0.6667, 0.6667, 0.4548], ["Si", 0.8333, 0.0, 0.4548], ["Si", 0.6667, 0.1667, 0.4548], ["Si", 0.8333, 0.5, 0.4548], ["Si", 0.0, 0.8333, 0.4548], ["Si", 0.0, 0.3333, 0.4548], ["C", 1.0, 0.5, 0.4406], ["C", 0.1667, 0.8333, 0.4406], ["C", 0.0, 0.0, 0.4406], ["C", 0.1667, 0.3333, 0.4406], ["C", 0.3333, 0.6667, 0.4406], ["C", 0.3333, 0.1667, 0.4406], ["C", 0.5, 0.5, 0.4406], ["C", 0.6667, 0.8333, 0.4406], ["C", 0.5, 1.0, 0.4406], ["C", 0.6667, 0.3333, 0.4406], ["C", 0.8333, 0.6667, 0.4406], ["C", 0.8333, 0.1667, 0.4406], ["Si", 1.0, 0.5, 0.3972], ["Si", 0.1667, 0.8333, 0.3972], ["Si", 0.0, 0.0, 0.3972], ["Si", 0.1667, 0.3333, 0.3972], ["Si", 0.3333, 0.6667, 0.3972], ["Si", 0.3333, 0.1667, 0.3972], ["Si", 0.5, 0.5, 0.3972], ["Si", 0.6667, 0.8333, 0.3972], ["Si", 0.5, 1.0, 0.3972], ["Si", 0.6667, 0.3333, 0.3972], ["Si", 0.8333, 0.6667, 0.3972], ["Si", 0.8333, 0.1667, 0.3972], ["C", 0.1667, 0.6667, 0.3827], ["C", 0.3333, 0.0, 0.3827], ["C", 0.1667, 0.1667, 0.3827], ["C", 0.3333, 0.5, 0.3827], ["C", 0.5, 0.8333, 0.3827], ["C", 0.5, 0.3333, 0.3827], ["C", 0.6667, 0.6667, 0.3827], ["C", 0.8333, 0.0, 0.3827], ["C", 0.6667, 0.1667, 0.3827], ["C", 0.8333, 0.5, 0.3827], ["C", 0.0, 0.8333, 0.3827], ["C", 0.0, 0.3333, 0.3827], ["H", 0.1667, 0.6667, 0.3582], ["H", 0.3333, 0.0, 0.3582], ["H", 0.1667, 0.1667, 0.3582], ["H", 0.3333, 0.5, 0.3582], ["H", 0.5, 0.8333, 0.3582], ["H", 0.5, 0.3333, 0.3582], ["H", 0.6667, 0.6667, 0.3582], ["H", 0.8333, 0.0, 0.3582], ["H", 0.6667, 0.1667, 0.3582], ["H", 0.8333, 0.5, 0.3582], ["H", 0.0, 0.8333, 0.3582], ["H", 0.0, 0.3333, 0.3582], ["Si", 0.0028, 0.5011, 0.0007], ["Si", 0.1715, 0.8384, 0.9978], ["Si", 0.0007, 0.0032, 0.9992], ["Si", 0.168, 0.3375, 0.999], ["Si", 0.3373, 0.6705, 0.0003], ["Si", 0.3343, 0.1703, 0.9988], ["Si", 0.5033, 0.5072, 0.9998], ["Si", 0.6651, 0.8343, 0.0022], ["Si", 0.5024, 0.0072, 0.9983], ["Si", 0.6718, 0.3365, 0.9998], ["Si", 0.8377, 0.6683, 0.9986], ["Si", 0.8302, 0.1655, 0.9988], ["C", 0.1694, 0.67, 0.0138], ["C", 0.3361, 0.0051, 0.0136], ["C", 0.1684, 0.1703, 0.0136], ["C", 0.335, 0.5023, 0.0144], ["C", 0.5, 0.839, 0.0145], ["C", 0.5028, 0.3377, 0.0128], ["C", 0.67, 0.6689, 0.0146], ["C", 0.8336, 0.0017, 0.0143], ["C", 0.6677, 0.1693, 0.0143], ["C", 0.8359, 0.5017, 0.0146], ["C", 0.0031, 0.8366, 0.0131], ["C", 0.9994, 0.3318, 0.0138], ["Si", 0.1672, 0.6677, 0.0573], ["Si", 0.3338, 0.0009, 0.0571], ["Si", 0.167, 0.1672, 0.0572], ["Si", 0.3335, 0.5001, 0.0576], ["Si", 0.4995, 0.8348, 0.0577], ["Si", 0.5004, 0.334, 0.0571], ["Si", 0.6674, 0.6667, 0.0577], ["Si", 0.8337, 0.0006, 0.0576], ["Si", 0.6668, 0.167, 0.0575], ["Si", 0.8337, 0.5002, 0.0576], ["Si", 0.0007, 0.8339, 0.0568], ["Si", 0.9996, 0.3326, 0.0573], ["C", 0.1667, 0.5, 0.072], ["C", 0.3333, 0.8333, 0.072], ["C", 0.1667, 1.0, 0.072], ["C", 0.3333, 0.3333, 0.072], ["C", 0.5, 0.6667, 0.072], ["C", 0.5, 0.1667, 0.072], ["C", 0.6667, 0.5, 0.072], ["C", 0.8333, 0.8333, 0.072], ["C", 0.6667, 1.0, 0.072], ["C", 0.8333, 0.3333, 0.072], ["C", 0.0, 0.6667, 0.072], ["C", 0.0, 0.1667, 0.072], ["Si", 0.1667, 0.5, 0.1154], ["Si", 0.3333, 0.8333, 0.1154], ["Si", 0.1667, 1.0, 0.1154], ["Si", 0.3333, 0.3333, 0.1154], ["Si", 0.5, 0.6667, 0.1154], ["Si", 0.5, 0.1667, 0.1154], ["Si", 0.6667, 0.5, 0.1154], ["Si", 0.8333, 0.8333, 0.1154], ["Si", 0.6667, 1.0, 0.1154], ["Si", 0.8333, 0.3333, 0.1154], ["Si", 0.0, 0.6667, 0.1154], ["Si", 0.0, 0.1667, 0.1154], ["C", 0.1667, 0.6667, 0.1298], ["C", 0.3333, 0.0, 0.1298], ["C", 0.1667, 0.1667, 0.1298], ["C", 0.3333, 0.5, 0.1298], ["C", 0.5, 0.8333, 0.1298], ["C", 0.5, 0.3333, 0.1298], ["C", 0.6667, 0.6667, 0.1298], ["C", 0.8333, 0.0, 0.1298], ["C", 0.6667, 0.1667, 0.1298], ["C", 0.8333, 0.5, 0.1298], ["C", 0.0, 0.8333, 0.1298], ["C", 0.0, 0.3333, 0.1298], ["Si", 0.1667, 0.6667, 0.1731], ["Si", 0.3333, 0.0, 0.1731], ["Si", 0.1667, 0.1667, 0.1731], ["Si", 0.3333, 0.5, 0.1731], ["Si", 0.5, 0.8333, 0.1731], ["Si", 0.5, 0.3333, 0.1731], ["Si", 0.6667, 0.6667, 0.1731], ["Si", 0.8333, 0.0, 0.1731], ["Si", 0.6667, 0.1667, 0.1731], ["Si", 0.8333, 0.5, 0.1731], ["Si", 0.0, 0.8333, 0.1731], ["Si", 0.0, 0.3333, 0.1731], ["C", 1.0, 0.5, 0.1874], ["C", 0.1667, 0.8333, 0.1874], ["C", 0.0, 0.0, 0.1874], ["C", 0.1667, 0.3333, 0.1874], ["C", 0.3333, 0.6667, 0.1874], ["C", 0.3333, 0.1667, 0.1874], ["C", 0.5, 0.5, 0.1874], ["C", 0.6667, 0.8333, 0.1874], ["C", 0.5, 1.0, 0.1874], ["C", 0.6667, 0.3333, 0.1874], ["C", 0.8333, 0.6667, 0.1874], ["C", 0.8333, 0.1667, 0.1874], ["Si", 1.0, 0.5, 0.2308], ["Si", 0.1667, 0.8333, 0.2308], ["Si", 0.0, 0.0, 0.2308], ["Si", 0.1667, 0.3333, 0.2308], ["Si", 0.3333, 0.6667, 0.2308], ["Si", 0.3333, 0.1667, 0.2308], ["Si", 0.5, 0.5, 0.2308], ["Si", 0.6667, 0.8333, 0.2308], ["Si", 0.5, 1.0, 0.2308], ["Si", 0.6667, 0.3333, 0.2308], ["Si", 0.8333, 0.6667, 0.2308], ["Si", 0.8333, 0.1667, 0.2308], ["C", 0.1667, 0.6667, 0.2452], ["C", 0.3333, 0.0, 0.2452], ["C", 0.1667, 0.1667, 0.2452], ["C", 0.3333, 0.5, 0.2452], ["C", 0.5, 0.8333, 0.2452], ["C", 0.5, 0.3333, 0.2452], ["C", 0.6667, 0.6667, 0.2452], ["C", 0.8333, 0.0, 0.2452], ["C", 0.6667, 0.1667, 0.2452], ["C", 0.8333, 0.5, 0.2452], ["C", 0.0, 0.8333, 0.2452], ["C", 0.0, 0.3333, 0.2452], ["H", 0.1667, 0.6667, 0.2697], ["H", 0.3333, 0.0, 0.2697], ["H", 0.1667, 0.1667, 0.2697], ["H", 0.3333, 0.5, 0.2697], ["H", 0.5, 0.8333, 0.2697], ["H", 0.5, 0.3333, 0.2697], ["H", 0.6667, 0.6667, 0.2697], ["H", 0.8333, 0.0, 0.2697], ["H", 0.6667, 0.1667, 0.2697], ["H", 0.8333, 0.5, 0.2697], ["H", 0.0, 0.8333, 0.2697], ["H", 0.0, 0.3333, 0.2697], ["O", 0.4981, 0.775, 0.7886], ["O", 0.672, 0.7759, 0.9098], ["Sc", 0.3089, 0.0534, 0.7537], ["Sc", 0.8278, 0.4798, 0.6917], ["O", 0.181, 0.6727, 0.7156], ["Sc", 0.3185, 0.4798, 0.8754], ["O", 0.1696, 0.3467, 0.9611], ["Sc", 0.2944, 0.245, 0.8075], ["O", 0.874, 0.8688, 0.729], ["O", 0.6836, 0.0358, 0.9077], ["O", 0.1436, 0.0618, 0.7806], ["Sc", 0.3309, 0.8539, 0.6987], ["O", 0.5255, 0.2092, 0.8494], ["O", 0.6641, 0.3343, 0.6646], ["O", 0.1647, 0.3413, 0.6648], ["O", 0.0103, 0.4983, 0.9633], ["O", 0.9957, 0.9887, 0.6675], ["O", 0.9774, 0.2302, 0.7804], ["O", 0.5104, 0.0282, 0.9603], ["Sc", 0.0499, 0.6138, 0.7516], ["O", 0.934, 0.8202, 0.8537], ["O", 0.6127, 0.7296, 0.8494], ["O", 0.5186, 0.1916, 0.9117], ["O", 0.9896, 0.4914, 0.6644], ["O", 0.2138, 0.0654, 0.8406], ["Sc", 0.8385, 0.1497, 0.8179], ["O", 0.3598, 0.3409, 0.9071], ["Sc", 0.815, 0.2795, 0.7529], ["Sc", 0.9208, 0.2356, 0.8855], ["Sc", 0.1413, 0.3626, 0.7535], ["O", 0.2026, 0.0476, 0.9034], ["O", 0.8135, 0.3208, 0.9115], ["O", 0.8463, 0.6585, 0.6663], ["Sc", 0.586, 0.9539, 0.7526], ["O", 0.1889, 0.9231, 0.7213], ["O", 0.9649, 0.1328, 0.8485], ["O", 0.7503, 0.5197, 0.8476], ["Sc", 0.1542, 0.505, 0.6915], ["Sc", 0.1081, 0.8891, 0.812], ["O", 0.6501, 0.8242, 0.9649], ["O", 0.9975, 0.4096, 0.7272], ["Sc", 0.1835, 0.7157, 0.8734], ["Sc", 0.8032, 0.97, 0.9346], ["O", 0.4683, 0.0264, 0.7299], ["Sc", 0.2618, 0.2746, 0.6967], ["Al", 0.5188, 0.6791, 0.9404], ["O", 0.3432, 0.1771, 0.6665], ["O", 0.3406, 0.6709, 0.6667], ["Sc", 0.51, 0.0894, 0.8147], ["Sc", 0.7394, 0.6738, 0.873], ["Sc", 0.4271, 0.6137, 0.7563], ["Sc", 0.9514, 0.0353, 0.7613], ["Sc", 0.0135, 0.8327, 0.6955], ["Sc", 0.1759, 0.5271, 0.9338], ["Sc", 0.857, 0.5723, 0.8087], ["Sc", 0.5222, 0.6584, 0.6928], ["Sc", 0.8467, 0.0213, 0.6938], ["O", 0.4521, 0.221, 0.7866], ["Sc", 0.5177, 0.1889, 0.6958], ["O", 0.7919, 0.942, 0.7951], ["Sc", 0.0385, 0.0169, 0.8697], ["O", 0.6866, 0.3366, 0.7262], ["O", 0.9705, 0.7503, 0.7786], ["O", 0.4825, 0.7803, 0.7245], ["O", 0.6024, 0.9693, 0.8376], ["O", 0.1928, 0.8518, 0.961], ["O", 0.8046, 0.1465, 0.9613], ["O", 0.1269, 0.3904, 0.8964], ["O", 0.2173, 0.5796, 0.7728], ["O", 0.0849, 0.1824, 0.7252], ["O", 0.3342, 0.1785, 0.9606], ["Al", 0.6352, 0.8394, 0.8177], ["O", 0.9968, 0.018, 0.9619], ["O", 0.3174, 0.9208, 0.794], ["O", 0.4886, 0.0102, 0.6673], ["O", 0.3584, 0.879, 0.8927], ["O", 0.8362, 0.1584, 0.666], ["O", 0.9008, 0.6373, 0.7238], ["O", 0.1684, 0.8322, 0.6654], ["O", 0.6785, 0.3344, 0.9615], ["O", 0.8307, 0.2862, 0.8493], ["O", 0.8983, 0.4545, 0.7801], ["O", 0.6019, 0.6048, 0.7323], ["Sc", 0.5418, 0.8515, 0.8822], ["O", 0.7018, 0.5624, 0.7797], ["Sc", 0.8746, 0.5256, 0.9334], ["Sc", 0.3658, 0.1983, 0.8748], ["O", 0.6765, 0.8368, 0.668], ["O", 0.345, 0.3501, 0.8466], ["O", 0.697, 0.5021, 0.9061], ["O", 0.1043, 0.7069, 0.8287], ["O", 0.3481, 0.4054, 0.7743], ["Sc", 0.5247, 0.3662, 0.9342], ["Al", 0.6694, 0.169, 0.9347], ["Al", 0.8017, 0.6929, 0.7492], ["O", 0.3948, 0.6354, 0.9087], ["O", 0.5102, 0.5235, 0.9613], ["O", 0.3029, 0.4756, 0.7176], ["O", 0.8417, 0.6548, 0.9619], ["O", 0.308, 0.6496, 0.8504], ["O", 0.397, 0.2417, 0.7251], ["Sc", 0.1634, 0.1824, 0.9334], ["O", 0.6689, 0.1312, 0.7847], ["Sc", 0.3318, 0.9864, 0.9298], ["O", 0.7782, 0.0715, 0.7332], ["Sc", 0.2867, 0.7146, 0.8083], ["Sc", 0.7044, 0.3449, 0.8731], ["Sc", 0.5424, 0.3946, 0.756], ["O", 0.4864, 0.492, 0.6661], ["O", 0.9749, 0.0919, 0.9071], ["O", 0.3521, 0.6653, 0.9628], ["O", 0.0644, 0.6128, 0.9084]]}, "structure_after_r2scan": {"lattice_angstrom": [[9.228, 5.328, 0.0], [-9.228, 5.328, 0.0], [0.0, 0.0, 43.641]], "sites_fractional": [["Si", 0.9955, 0.4958, 0.6266], ["Si", 0.1647, 0.8306, 0.6282], ["Si", 0.9983, 0.996, 0.6291], ["Si", 0.1635, 0.3314, 0.627], ["Si", 0.3327, 0.6648, 0.6285], ["Si", 0.3319, 0.165, 0.6285], ["Si", 0.4961, 0.4956, 0.6285], ["Si", 0.6678, 0.8327, 0.6296], ["Si", 0.4961, 0.9993, 0.6296], ["Si", 0.6625, 0.3295, 0.6268], ["Si", 0.8318, 0.6619, 0.6286], ["Si", 0.8319, 0.1642, 0.6288], ["C", 0.1654, 0.6641, 0.614], ["C", 0.3309, 0.9981, 0.614], ["C", 0.1643, 0.1637, 0.6144], ["C", 0.3316, 0.4986, 0.6135], ["C", 0.5001, 0.8332, 0.6153], ["C", 0.4972, 0.331, 0.6134], ["C", 0.6653, 0.6646, 0.6149], ["C", 0.833, 0.9977, 0.6144], ["C", 0.6644, 0.1632, 0.6143], ["C", 0.8298, 0.4966, 0.6131], ["C", 0.9978, 0.8303, 0.6142], ["C", 0.9969, 0.3303, 0.6132], ["Si", 0.1667, 0.6662, 0.5704], ["Si", 0.333, 0.9998, 0.5706], ["Si", 0.1661, 0.1657, 0.5706], ["Si", 0.3331, 0.5, 0.5704], ["Si", 0.5002, 0.8335, 0.571], ["Si", 0.4993, 0.3329, 0.5703], ["Si", 0.6665, 0.6664, 0.5709], ["Si", 0.8332, 0.9993, 0.5708], ["Si", 0.666, 0.1656, 0.5706], ["Si", 0.8325, 0.4995, 0.57], ["Si", 0.9995, 0.8329, 0.5706], ["Si", 0.9992, 0.3325, 0.5701], ["C", 0.1667, 0.5, 0.556], ["C", 0.3333, 0.8333, 0.556], ["C", 0.1667, 1.0, 0.556], ["C", 0.3333, 0.3333, 0.556], ["C", 0.5, 0.6667, 0.556], ["C", 0.5, 0.1667, 0.556], ["C", 0.6667, 0.5, 0.556], ["C", 0.8333, 0.8333, 0.556], ["C", 0.6667, 1.0, 0.556], ["C", 0.8333, 0.3333, 0.556], ["C", 0.0, 0.6667, 0.556], ["C", 0.0, 0.1667, 0.556], ["Si", 0.1667, 0.5, 0.5126], ["Si", 0.3333, 0.8333, 0.5126], ["Si", 0.1667, 1.0, 0.5126], ["Si", 0.3333, 0.3333, 0.5126], ["Si", 0.5, 0.6667, 0.5126], ["Si", 0.5, 0.1667, 0.5126], ["Si", 0.6667, 0.5, 0.5126], ["Si", 0.8333, 0.8333, 0.5126], ["Si", 0.6667, 1.0, 0.5126], ["Si", 0.8333, 0.3333, 0.5126], ["Si", 0.0, 0.6667, 0.5126], ["Si", 0.0, 0.1667, 0.5126], ["C", 0.1667, 0.6667, 0.4981], ["C", 0.3333, 0.0, 0.4981], ["C", 0.1667, 0.1667, 0.4981], ["C", 0.3333, 0.5, 0.4981], ["C", 0.5, 0.8333, 0.4981], ["C", 0.5, 0.3333, 0.4981], ["C", 0.6667, 0.6667, 0.4981], ["C", 0.8333, 0.0, 0.4981], ["C", 0.6667, 0.1667, 0.4981], ["C", 0.8333, 0.5, 0.4981], ["C", 0.0, 0.8333, 0.4981], ["C", 0.0, 0.3333, 0.4981], ["Si", 0.1667, 0.6667, 0.4548], ["Si", 0.3333, 0.0, 0.4548], ["Si", 0.1667, 0.1667, 0.4548], ["Si", 0.3333, 0.5, 0.4548], ["Si", 0.5, 0.8333, 0.4548], ["Si", 0.5, 0.3333, 0.4548], ["Si", 0.6667, 0.6667, 0.4548], ["Si", 0.8333, 0.0, 0.4548], ["Si", 0.6667, 0.1667, 0.4548], ["Si", 0.8333, 0.5, 0.4548], ["Si", 0.0, 0.8333, 0.4548], ["Si", 0.0, 0.3333, 0.4548], ["C", 1.0, 0.5, 0.4406], ["C", 0.1667, 0.8333, 0.4406], ["C", 0.0, 0.0, 0.4406], ["C", 0.1667, 0.3333, 0.4406], ["C", 0.3333, 0.6667, 0.4406], ["C", 0.3333, 0.1667, 0.4406], ["C", 0.5, 0.5, 0.4406], ["C", 0.6667, 0.8333, 0.4406], ["C", 0.5, 1.0, 0.4406], ["C", 0.6667, 0.3333, 0.4406], ["C", 0.8333, 0.6667, 0.4406], ["C", 0.8333, 0.1667, 0.4406], ["Si", 1.0, 0.5, 0.3972], ["Si", 0.1667, 0.8333, 0.3972], ["Si", 0.0, 0.0, 0.3972], ["Si", 0.1667, 0.3333, 0.3972], ["Si", 0.3333, 0.6667, 0.3972], ["Si", 0.3333, 0.1667, 0.3972], ["Si", 0.5, 0.5, 0.3972], ["Si", 0.6667, 0.8333, 0.3972], ["Si", 0.5, 1.0, 0.3972], ["Si", 0.6667, 0.3333, 0.3972], ["Si", 0.8333, 0.6667, 0.3972], ["Si", 0.8333, 0.1667, 0.3972], ["C", 0.1667, 0.6667, 0.3827], ["C", 0.3333, 0.0, 0.3827], ["C", 0.1667, 0.1667, 0.3827], ["C", 0.3333, 0.5, 0.3827], ["C", 0.5, 0.8333, 0.3827], ["C", 0.5, 0.3333, 0.3827], ["C", 0.6667, 0.6667, 0.3827], ["C", 0.8333, 0.0, 0.3827], ["C", 0.6667, 0.1667, 0.3827], ["C", 0.8333, 0.5, 0.3827], ["C", 0.0, 0.8333, 0.3827], ["C", 0.0, 0.3333, 0.3827], ["H", 0.1667, 0.6667, 0.3582], ["H", 0.3333, 0.0, 0.3582], ["H", 0.1667, 0.1667, 0.3582], ["H", 0.3333, 0.5, 0.3582], ["H", 0.5, 0.8333, 0.3582], ["H", 0.5, 0.3333, 0.3582], ["H", 0.6667, 0.6667, 0.3582], ["H", 0.8333, 0.0, 0.3582], ["H", 0.6667, 0.1667, 0.3582], ["H", 0.8333, 0.5, 0.3582], ["H", 0.0, 0.8333, 0.3582], ["H", 0.0, 0.3333, 0.3582], ["Si", 0.0026, 0.5004, 0.0009], ["Si", 0.171, 0.8372, 0.998], ["Si", 0.9999, 0.0018, 0.9993], ["Si", 0.1676, 0.3368, 0.9991], ["Si", 0.3368, 0.6695, 0.0004], ["Si", 0.3336, 0.1688, 0.999], ["Si", 0.5031, 0.5063, 0.9998], ["Si", 0.6648, 0.8332, 0.0023], ["Si", 0.502, 0.006, 0.9986], ["Si", 0.6716, 0.3353, 0.9998], ["Si", 0.8372, 0.6674, 0.9987], ["Si", 0.8297, 0.1646, 0.999], ["C", 0.1692, 0.6692, 0.0138], ["C", 0.3356, 0.0039, 0.0136], ["C", 0.1679, 0.1694, 0.0134], ["C", 0.3348, 0.5015, 0.0144], ["C", 0.4999, 0.8381, 0.0145], ["C", 0.5025, 0.3368, 0.0126], ["C", 0.6698, 0.6682, 0.0146], ["C", 0.8332, 0.0008, 0.0142], ["C", 0.6674, 0.1686, 0.0143], ["C", 0.8358, 0.501, 0.0144], ["C", 0.0027, 0.8358, 0.013], ["C", 0.9992, 0.3313, 0.0138], ["Si", 0.1672, 0.6674, 0.0573], ["Si", 0.3336, 0.0006, 0.0571], ["Si", 0.1669, 0.167, 0.0572], ["Si", 0.3334, 0.4999, 0.0576], ["Si", 0.4994, 0.8345, 0.0577], ["Si", 0.5004, 0.3339, 0.0571], ["Si", 0.6674, 0.6665, 0.0577], ["Si", 0.8335, 0.0003, 0.0576], ["Si", 0.6667, 0.1668, 0.0575], ["Si", 0.8336, 0.5, 0.0576], ["Si", 0.0005, 0.8336, 0.0568], ["Si", 0.9995, 0.3323, 0.0573], ["C", 0.1667, 0.5, 0.072], ["C", 0.3333, 0.8333, 0.072], ["C", 0.1667, 1.0, 0.072], ["C", 0.3333, 0.3333, 0.072], ["C", 0.5, 0.6667, 0.072], ["C", 0.5, 0.1667, 0.072], ["C", 0.6667, 0.5, 0.072], ["C", 0.8333, 0.8333, 0.072], ["C", 0.6667, 1.0, 0.072], ["C", 0.8333, 0.3333, 0.072], ["C", 0.0, 0.6667, 0.072], ["C", 0.0, 0.1667, 0.072], ["Si", 0.1667, 0.5, 0.1154], ["Si", 0.3333, 0.8333, 0.1154], ["Si", 0.1667, 1.0, 0.1154], ["Si", 0.3333, 0.3333, 0.1154], ["Si", 0.5, 0.6667, 0.1154], ["Si", 0.5, 0.1667, 0.1154], ["Si", 0.6667, 0.5, 0.1154], ["Si", 0.8333, 0.8333, 0.1154], ["Si", 0.6667, 1.0, 0.1154], ["Si", 0.8333, 0.3333, 0.1154], ["Si", 0.0, 0.6667, 0.1154], ["Si", 0.0, 0.1667, 0.1154], ["C", 0.1667, 0.6667, 0.1298], ["C", 0.3333, 0.0, 0.1298], ["C", 0.1667, 0.1667, 0.1298], ["C", 0.3333, 0.5, 0.1298], ["C", 0.5, 0.8333, 0.1298], ["C", 0.5, 0.3333, 0.1298], ["C", 0.6667, 0.6667, 0.1298], ["C", 0.8333, 0.0, 0.1298], ["C", 0.6667, 0.1667, 0.1298], ["C", 0.8333, 0.5, 0.1298], ["C", 0.0, 0.8333, 0.1298], ["C", 0.0, 0.3333, 0.1298], ["Si", 0.1667, 0.6667, 0.1731], ["Si", 0.3333, 0.0, 0.1731], ["Si", 0.1667, 0.1667, 0.1731], ["Si", 0.3333, 0.5, 0.1731], ["Si", 0.5, 0.8333, 0.1731], ["Si", 0.5, 0.3333, 0.1731], ["Si", 0.6667, 0.6667, 0.1731], ["Si", 0.8333, 0.0, 0.1731], ["Si", 0.6667, 0.1667, 0.1731], ["Si", 0.8333, 0.5, 0.1731], ["Si", 0.0, 0.8333, 0.1731], ["Si", 0.0, 0.3333, 0.1731], ["C", 1.0, 0.5, 0.1874], ["C", 0.1667, 0.8333, 0.1874], ["C", 0.0, 0.0, 0.1874], ["C", 0.1667, 0.3333, 0.1874], ["C", 0.3333, 0.6667, 0.1874], ["C", 0.3333, 0.1667, 0.1874], ["C", 0.5, 0.5, 0.1874], ["C", 0.6667, 0.8333, 0.1874], ["C", 0.5, 1.0, 0.1874], ["C", 0.6667, 0.3333, 0.1874], ["C", 0.8333, 0.6667, 0.1874], ["C", 0.8333, 0.1667, 0.1874], ["Si", 1.0, 0.5, 0.2308], ["Si", 0.1667, 0.8333, 0.2308], ["Si", 0.0, 0.0, 0.2308], ["Si", 0.1667, 0.3333, 0.2308], ["Si", 0.3333, 0.6667, 0.2308], ["Si", 0.3333, 0.1667, 0.2308], ["Si", 0.5, 0.5, 0.2308], ["Si", 0.6667, 0.8333, 0.2308], ["Si", 0.5, 1.0, 0.2308], ["Si", 0.6667, 0.3333, 0.2308], ["Si", 0.8333, 0.6667, 0.2308], ["Si", 0.8333, 0.1667, 0.2308], ["C", 0.1667, 0.6667, 0.2452], ["C", 0.3333, 0.0, 0.2452], ["C", 0.1667, 0.1667, 0.2452], ["C", 0.3333, 0.5, 0.2452], ["C", 0.5, 0.8333, 0.2452], ["C", 0.5, 0.3333, 0.2452], ["C", 0.6667, 0.6667, 0.2452], ["C", 0.8333, 0.0, 0.2452], ["C", 0.6667, 0.1667, 0.2452], ["C", 0.8333, 0.5, 0.2452], ["C", 0.0, 0.8333, 0.2452], ["C", 0.0, 0.3333, 0.2452], ["H", 0.1667, 0.6667, 0.2697], ["H", 0.3333, 0.0, 0.2697], ["H", 0.1667, 0.1667, 0.2697], ["H", 0.3333, 0.5, 0.2697], ["H", 0.5, 0.8333, 0.2697], ["H", 0.5, 0.3333, 0.2697], ["H", 0.6667, 0.6667, 0.2697], ["H", 0.8333, 0.0, 0.2697], ["H", 0.6667, 0.1667, 0.2697], ["H", 0.8333, 0.5, 0.2697], ["H", 0.0, 0.8333, 0.2697], ["H", 0.0, 0.3333, 0.2697], ["O", 0.4838, 0.7609, 0.7888], ["O", 0.6715, 0.7739, 0.9099], ["Sc", 0.2951, 0.0395, 0.754], ["Sc", 0.8204, 0.4696, 0.6916], ["O", 0.1739, 0.6615, 0.716], ["Sc", 0.3186, 0.4778, 0.8754], ["O", 0.1693, 0.3451, 0.961], ["Sc", 0.2797, 0.2323, 0.8077], ["O", 0.8601, 0.8546, 0.7294], ["O", 0.678, 0.0311, 0.9085], ["O", 0.1292, 0.0492, 0.781], ["Sc", 0.3205, 0.8433, 0.6985], ["O", 0.5189, 0.201, 0.8496], ["O", 0.6575, 0.327, 0.6647], ["O", 0.1604, 0.3349, 0.6646], ["O", 0.0094, 0.4969, 0.9634], ["O", 0.9947, 0.9873, 0.6677], ["O", 0.9607, 0.2148, 0.78], ["O", 0.5093, 0.0274, 0.9605], ["Sc", 0.0377, 0.6008, 0.7512], ["O", 0.9266, 0.8145, 0.8547], ["O", 0.5999, 0.7176, 0.8501], ["O", 0.5174, 0.1892, 0.9117], ["O", 0.9853, 0.4876, 0.6644], ["O", 0.2064, 0.0543, 0.8408], ["Sc", 0.8255, 0.1373, 0.8185], ["O", 0.3572, 0.3369, 0.907], ["Sc", 0.8005, 0.2664, 0.753], ["Sc", 0.9229, 0.2375, 0.8852], ["Sc", 0.1259, 0.3481, 0.7534], ["O", 0.1993, 0.0436, 0.9036], ["O", 0.8123, 0.3168, 0.9116], ["O", 0.8408, 0.6519, 0.6664], ["Sc", 0.5719, 0.9412, 0.7529], ["O", 0.1721, 0.9047, 0.7225], ["O", 0.9604, 0.1273, 0.8482], ["O", 0.7403, 0.5112, 0.8479], ["Sc", 0.1468, 0.4952, 0.6914], ["Sc", 0.0955, 0.8768, 0.8124], ["O", 0.6492, 0.8228, 0.9648], ["O", 0.9841, 0.3987, 0.7267], ["Sc", 0.1777, 0.7096, 0.8735], ["Sc", 0.8021, 0.969, 0.9351], ["O", 0.4543, 0.0141, 0.7298], ["Sc", 0.244, 0.2569, 0.6966], ["Al", 0.5186, 0.6773, 0.9408], ["O", 0.3374, 0.1724, 0.6663], ["O", 0.3346, 0.6646, 0.6669], ["Sc", 0.496, 0.0783, 0.815], ["Sc", 0.7329, 0.667, 0.8735], ["Sc", 0.4118, 0.5993, 0.756], ["Sc", 0.9349, 0.0188, 0.762], ["Sc", 0.0009, 0.822, 0.6953], ["Sc", 0.1752, 0.5252, 0.9344], ["Sc", 0.8467, 0.5577, 0.809], ["Sc", 0.5214, 0.6564, 0.6927], ["Sc", 0.8474, 0.0242, 0.6943], ["O", 0.4377, 0.208, 0.7868], ["Sc", 0.5069, 0.1797, 0.6954], ["O", 0.7776, 0.9271, 0.7956], ["Sc", 0.0335, 0.0115, 0.8702], ["O", 0.673, 0.3252, 0.7261], ["O", 0.9558, 0.7376, 0.7792], ["O", 0.4696, 0.7675, 0.7248], ["O", 0.5931, 0.9596, 0.8376], ["O", 0.1915, 0.8492, 0.9611], ["O", 0.8037, 0.1451, 0.9614], ["O", 0.1272, 0.3935, 0.8959], ["O", 0.2025, 0.5647, 0.7727], ["O", 0.062, 0.1647, 0.7242], ["O", 0.333, 0.1754, 0.9606], ["Al", 0.6202, 0.8256, 0.8181], ["O", 0.9954, 0.016, 0.9619], ["O", 0.3031, 0.9072, 0.7944], ["O", 0.4823, 0.0039, 0.6674], ["O", 0.3544, 0.8728, 0.8928], ["O", 0.8341, 0.1576, 0.6661], ["O", 0.8886, 0.6248, 0.7239], ["O", 0.1621, 0.8275, 0.6657], ["O", 0.6779, 0.3318, 0.9614], ["O", 0.8234, 0.2793, 0.8491], ["O", 0.8893, 0.441, 0.7803], ["O", 0.5883, 0.5922, 0.7331], ["Sc", 0.5379, 0.848, 0.8831], ["O", 0.6907, 0.543, 0.7794], ["Sc", 0.8723, 0.5233, 0.9339], ["Sc", 0.3597, 0.1926, 0.875], ["O", 0.6744, 0.8342, 0.6682], ["O", 0.3334, 0.3396, 0.8466], ["O", 0.6937, 0.4972, 0.9063], ["O", 0.0908, 0.694, 0.8289], ["O", 0.3316, 0.3903, 0.7743], ["Sc", 0.5216, 0.3624, 0.9346], ["Al", 0.6683, 0.1669, 0.9355], ["Al", 0.7896, 0.6788, 0.7498], ["O", 0.3958, 0.6338, 0.9088], ["O", 0.5092, 0.5214, 0.9613], ["O", 0.286, 0.4569, 0.7181], ["O", 0.8398, 0.6534, 0.9619], ["O", 0.2979, 0.6405, 0.8502], ["O", 0.3802, 0.2258, 0.7252], ["Sc", 0.1614, 0.1784, 0.9341], ["O", 0.6547, 0.1188, 0.7847], ["Sc", 0.3308, 0.9829, 0.9304], ["O", 0.7631, 0.0585, 0.7333], ["Sc", 0.272, 0.7, 0.8083], ["Sc", 0.6973, 0.3367, 0.8739], ["Sc", 0.5287, 0.3799, 0.7559], ["O", 0.487, 0.4931, 0.6659], ["O", 0.9742, 0.0936, 0.9071], ["O", 0.3513, 0.6644, 0.9628], ["O", 0.061, 0.6097, 0.9086]]}, "definitions": "The barrier for holes is the channel's valence edge less the insulator's, and that for electrons is the insulator's conduction edge less the channel's. By our own rule, the glass's valence edge passes over one filled level for every 20 anions, which in oxides usually puts it 0.2 to 0.7 eV under the highest, and with nitrogen can put it further. Its conduction edge passes over up to as many empty levels that are spread over fewer than ten atoms.", "run_times": ["r²SCAN and HSE06 on the channel's crystal (8 atoms): 8 s on 16 vCPUs (Intel Xeon).", "melt, quench and vibrations of the glass with PET-MAD, 6 runs (105 atoms): 1,690 to 1,758 s each on 4 vCPUs (AMD EPYC).", "r²SCAN relaxation of the glass in the DFT code, 6 runs (105 atoms): 90 to 302 s each on 16 vCPUs (AMD EPYC, Intel Xeon).", "levels of the glass in the DFT code, once with HSE06 and twice with dielectric-dependent PBE0, 6 runs (105 atoms): 228 to 776 s each on 16 vCPUs (AMD EPYC, Intel Xeon).", "melt and quench of the insulator on the channel with PET-MAD, 10 runs (280 atoms): 780 to 4,178 s each on 16 vCPUs (AMD EPYC).", "r²SCAN relaxation of the stack in the DFT code, 10 runs (376 atoms): 167 to 543 s each on 16 vCPUs (AMD EPYC, Intel Xeon)."]}